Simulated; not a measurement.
{"formula": "MgZrO3", "space_group": "R3c", "property": "electric field gradients and quadrupole couplings", "method": {"name": "r²SCAN", "program": "dft", "known_error": "In our tests on 74 crystals, 83 quadrupole couplings of various elements lay typically 10% from the measured ones, and within 25% four times in five, though small ones can be far off."}, "notes": ["The gradients are for atoms at rest. Vzz is the tensor's principal value of largest size. A coupling is the size of eQVzz/h, for the isotope's tabulated quadrupole moment Q (Stone, IAEA, INDC(NDS)-0833, 2021).", "The remaining notes are on the crystal's structure and ground state.", "The gap in r²SCAN is typically 20 to 30% too narrow, by our tests."], "caution": "The crystal's structure or ground state is in some doubt; see the notes after the results.", "values": {"sites": {"Mg": {"Vzz_1e21_V_per_m2": 0.6, "asymmetry": 0.0, "Vzz_axis": "along c", "isotope": "25Mg", "quadrupole_coupling_size_MHz": 2.88, "highest_NQR_line_MHz": 0.865}, "Zr": {"Vzz_1e21_V_per_m2": 5.5, "asymmetry": 0.0, "isotope": "91Zr", "quadrupole_coupling_size_MHz": 23.4, "highest_NQR_line_MHz": 7.02}, "O": {"Vzz_1e21_V_per_m2": -1.65, "asymmetry": 0.1, "isotope": "17O", "quadrupole_coupling_size_MHz": 1.02, "highest_NQR_line_MHz": 0.305}}}, "structure": {"cell": {"a": 5.288, "c": 14.237}, "sites": [["Mg", "6a", 0, 0, 0], ["Zr", "6a", 0, 0, 0.2119], ["O", "18b", 0.0326, 0.3642, 0.2724]], "relaxed_in": "r²SCAN", "starting_structure": "a calculated one from the Alexandria database"}, "ground_state": {"method": "r²SCAN", "program": "dft", "energy_above_hull_meV_per_atom": 48, "magnetic_order": "none"}, "notes_on_the_results": {"notes": ["The remaining notes are on the crystal's structure and ground state.", "Learned potentials relaxed some other structures of this formula and put them higher, and DFT didn't calculate them, so one may still be lower."]}, "run_times": {"this_property": ["r²SCAN single point with electric field gradients (10 atoms, 7×7×7 k-mesh): 6 s on 4 vCPUs (AMD EPYC)."]}}